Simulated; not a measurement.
{"formula": "Sr2SnMoO6", "space_group": "P2_1/c", "property": "core-level shift in X-ray photoemission", "of": {"line": "O 1s", "reference": "IrO₂, in space group 136"}, "method": {"name": "r²SCAN without spin–orbit coupling, with a core electron taken out of one atom in a supercell of 80 atoms, and the valence electrons relaxed (ΔSCF). Our own script subtracts the reference crystal's result", "program": "VASP 6.6.1", "known_error": "Our only tests on magnets were ten lines of Fe, Co, Ni, NiO, Co₃Sn₂S₂, CuBi₂O₄ and VN (to which r²SCAN gives moments), of which divalent Cu's lay 1.5 eV below the measured one, and the others from 0.7 below to 0.4 above, while in ionic oxides without moments most lines were about 1 eV too high."}, "notes": ["The spins were started in the crystal's ferromagnetic order. The reference, IrO₂, is calculated with no moments allowed, so any shift includes what the moments themselves do.", "Counted from the valence band's top, as the known error's measurements of such crystals are too, a shift tells as much of that top as of the atom's charge. Counted from the Fermi level, as most spectra are, the line would lie higher by up to that top's real distance from the conduction band. The top is r²SCAN's, whose error differs between kinds of state, so a small shift between two crystals with unlike tops may be the functional's.", "The sites of O are numbered as the structure lists them, and a value without a site is the mean over its atoms.", "A positive shift is a higher binding energy than the reference's. The initial-state part is from the level's depth in the ground state, and the screening part is positive where the hole is screened less well than in the reference. Satellites, vibrations and surfaces are left out.", "The level's depth is from the crystal's own cell, and the screening part from two runs of the supercell with the same settings, with the hole and without. There the hole's atom is a species of its own, and the others may have softer PAW files.", "The reference was calculated at its measured structure.", "The remaining notes are on the crystal's structure and ground state.", "r²SCAN can choose the wrong magnetic order, or give one to a crystal that really has none."], "caution": "Some of these results are doubtful; see the notes after them.", "structure": {"cell": {"a": 5.68, "b": 5.662, "c": 9.911, "beta": 124.86}, "sites": [["Sr", "4e", 0.2544, 0.0223, 0.7501], ["Sn", "2a", 0, 0, 0], ["Mo", "2d", 0.5, 0, 0.5], ["O", "4e", 0.1793, 0.0136, 0.2466], ["O", "4e", 0.2651, 0.7207, 0.037], ["O", "4e", 0.3166, 0.2264, 0.0352]], "relaxed_in": "r²SCAN", "starting_structure": "a calculated one from the Alexandria database"}, "values": {"binding_energy_from_the_valence_band_top_eV": 529.96, "binding_energy_shift_eV": -0.04, "initial_state_part_eV": -0.79, "screening_part_eV": 0.75, "binding_energy_from_the_valence_band_top_by_site_eV": {"O1": 529.91, "O2": 529.98, "O3": 529.98}, "binding_energy_shift_by_site_eV": {"O1": -0.09, "O2": -0.02, "O3": -0.02}, "initial_state_part_by_site_eV": {"O1": -1.03, "O2": -0.67, "O3": -0.66}, "screening_part_by_site_eV": {"O1": 0.94, "O2": 0.65, "O3": 0.64}, "counted_from": "the valence band's top", "reference_counted_from": "the Fermi level"}, "ground_state": {"method": "r²SCAN", "program": "our DFT code", "energy_above_hull_meV_per_atom": 83, "magnetic_order": "ferromagnetic", "kind_of_order_is_decided_in_this_method": false}, "notes_on_the_results": {"notes": ["The permittivity couldn't be calculated, so the supercell is left charged, with no correction for that. The energies may be too low by 0.1 to 0.3 eV.", "The remaining notes are on the crystal's structure and ground state.", "The magnetic order is undecided, since the lowest states are too close to rank with confidence.", "The gap depends on the order: in r²SCAN and on the same k-points, another state, with opposed spins and no net moment, has a gap of 0.39 eV.", "Without a U, the gap in r²SCAN of a compound with moments on an open d shell can be several times too narrow."]}, "run_times": {"this_property": ["VASP, r²SCAN ground state with its core levels, 2 runs: 61 s (6 atoms, 1,408 k-points) and 34 min (20 atoms, 360 k-points, spin-polarised) on 16 vCPUs (AMD EPYC).", "VASP, r²SCAN ΔSCF core-level binding energy from a ground state and a core-hole run, 4 runs: from 15 min (48 atoms, 75 k-points) to 37 min (80 atoms, 2×2×2 k-mesh, spin-polarised) on 16 vCPUs, summing to 2.0 h.", "Together these used 41 vCPU-hours.", "Its runs, timed or not, include those on its reference."]}}